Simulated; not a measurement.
{"formula": "MgNiCoO4", "space_group": "Imma", "property": "magnetic moments under pressure", "method": {"name": "r²SCAN+U (U = 2.4 eV on Ni and 2.3 eV on Co), from cells of slightly less and more volume with the shape and atoms relaxed, at 0 K", "program": "dft", "known_error": "In our tests of r²SCAN on three strongly magnetic metals, the net moment's fall with pressure was within 12% of the measured one in two of them, but three times too small in YFe₂, and in 29 crystals whose d ln m/d ln V was 1 or more, another meta-GGA found no magnetic order in half, and typically differed by a factor of two in the rest."}, "notes": ["The remaining notes are on the crystal's structure and ground state.", "r²SCAN+U can choose the wrong magnetic order, or give one to a crystal that really has none."], "caution": "Some of these results are doubtful; see the notes after them.", "values": {"log_moment_slope_with_log_volume": 3.09, "hydrostatic_bulk_modulus_GPa": 187}, "structure": {"cell": {"a": 5.706, "b": 5.692, "c": 8.359}, "sites": [["Mg", "4e", 0, 0.25, 0.6187], ["Ni", "4a", 0, 0, 0], ["Co", "4c", 0.25, 0.25, 0.25], ["O", "8h", 0, 0.0264, 0.2476], ["O", "8i", 0.2221, 0.25, 0.022]], "relaxed_in": "r²SCAN+U (U = 2.4 eV on Ni and 2.3 eV on Co)", "starting_structure": "a calculated one from the Alexandria database"}, "ground_state": {"method": "r²SCAN+U", "program": "dft", "energy_above_hull_meV_per_atom": 28, "magnetic_order": "ferromagnetic"}, "notes_on_the_results": {"notes": ["With 2% less and more volume (steps of 0.02 in ln V), and the shape and atoms relaxed, in the same magnetic order, the pressure changes by +3.93 and −3.55 GPa, which is a bulk modulus of 187 GPa. Each 1% of volume changes a by 0.32%, b by 0.34% and c by 0.35%.", "The integral of the spin density's size, which is 0.26 μB per atom, changes by −5.92% when squeezed and by +6.45% when stretched, so d ln m/d ln V is 3.09. The net moment doesn't change.", "Its elastic constants didn't settle whether the structure is mechanically stable, and these results are for it with its symmetry kept.", "The remaining notes are on the crystal's structure and ground state.", "The crystal comes out as a metal with its U, which suits insulators: a U favours moments, and an order of charges or orbitals that would open a gap can be missed."]}, "run_times": {"this_property": ["r²SCAN+U relaxation in a fixed cell, 6 runs (14 atoms, 9×9×9 k-mesh, spin-polarised): from 26 s (1 step) to 48 s (4 steps) on 16 vCPUs (AMD EPYC), summing to 3.7 min."]}}